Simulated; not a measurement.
{"formula": "CsH2PO2", "space_group": "Pnma", "property": "core-level shift in X-ray photoemission", "of": {"line": "Cs 3d", "reference": "caesium, in space group 229"}, "method": {"name": "r²SCAN without spin–orbit coupling, with a core electron taken out of one atom in a supercell of 48 atoms, and the valence electrons relaxed (ΔSCF). Our own script subtracts the reference crystal's result", "program": "VASP 6.6.1, with our DFT code and pydefect 0.10.1 for a charged supercell's images", "known_error": "In our tests on 16 lines of oxides with a gap, 11 shifts were 0.4 to 1.5 eV above the measured ones, by 1.1 on average, and the others, which were Ti's and those of the narrow-gap Bi₂O₂Se, were up to 0.8 below them."}, "notes": ["The hole leaves the supercell charged. The screening part includes a correction of +0.94 eV for its periodic images, with the electrons' permittivity of 2.2 to 2.4 that our DFT code gives in r²SCAN.", "Counted from the valence band's top, as the known error's measurements of such crystals are too, a shift tells as much of that top as of the atom's charge. Counted from the Fermi level, as most spectra are, the line would lie higher by up to that top's real distance from the conduction band. The top is r²SCAN's, whose error differs between kinds of state, so a small shift between two crystals with unlike tops may be the functional's.", "A positive shift is a higher binding energy than the reference's. The initial-state part is from the level's depth in the ground state, and the screening part is positive where the hole is screened less well than in the reference. Satellites, vibrations and surfaces are left out.", "The level's depth is from the crystal's own cell, and the screening part from two runs of the supercell with the same settings, with the hole and without. There the hole's atom is a species of its own, and the others may have softer PAW files.", "The reference was calculated at its measured structure.", "The remaining notes are on the crystal's structure and ground state.", "The gap in r²SCAN is typically 20 to 30% too narrow, by our tests."], "structure": {"cell": {"a": 8.386, "b": 6.719, "c": 7.878}, "sites": [["Cs", "4c", 0.1317, 0.25, 0.1393], ["H", "4c", 0.2456, 0.25, 0.551], ["H", "4c", 0.4833, 0.25, 0.9424], ["P", "4c", 0.1167, 0.25, 0.6693], ["O", "8d", 0.1194, 0.057, 0.766]], "relaxed_in": "r²SCAN", "starting_structure": "a measured one from the Crystallography Open Database"}, "values": {"binding_energy_from_the_valence_band_top_eV": 722.78, "binding_energy_shift_eV": -3.82, "initial_state_part_eV": -5.62, "screening_part_eV": 1.8, "counted_from": "the valence band's top", "reference_counted_from": "the Fermi level"}, "ground_state": {"method": "r²SCAN", "program": "our DFT code", "energy_above_hull_meV_per_atom": 41, "magnetic_order": "none"}, "run_times": {"this_property": ["Our DFT code, r²SCAN DFPT permittivity and Born charges with their ground state (24 atoms, 24 k-points, further k-points of its own for the field's response): 8 s on 16 vCPUs (AMD EPYC).", "pydefect, image-charge correction: 2 s on 4 vCPUs (AMD EPYC).", "Its runs, timed or not, include those on its reference."]}}